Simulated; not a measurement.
{"formula": "ZnF2", "space_group": "P4_2/mnm", "property": "the electronic and static permittivities, Born charges and optical vibrations at Γ", "method": {"name": "the dielectric response, starting from the crystal as relaxed in HSE06+D3", "program": "our DFT code", "run_in": "HSE06+D3", "as_run": ["Our DFT code calculated the response to a field and the vibrations at Γ by perturbation theory in HSE06+D3, for the relaxed crystal."], "by_quantity": ["birefringence: HSE06+D3, of the electrons alone, at long wavelengths; in size", "refractive index: HSE06+D3, of the electrons alone, at long wavelengths"], "in_general": "Perturbation theory gives the electronic permittivity and, except in most magnets, the Born charges. Where it can't take the ground state's functional, another stands in. Harmonic vibrations give the ions' part. Against measurements, r²SCAN's electronic permittivity was typically 5% off (HSE06's 2%), at worst 31% high or 66% low, and the top frequency 3%. Across 120 crystals, r²SCAN's static permittivity was typically 4% off below 20, and 21% above. Our DFT code gives the electrons' response and force constants. A repeat uses VASP. Our own scripts take slopes where runs give only forces or Berry phases, impose symmetry and sum rules, find the modes, and apply Gonze and Lee's formulas."}, "notes": ["Our DFT code calculated the response to a field and the vibrations at Γ by perturbation theory in HSE06+D3, for the relaxed crystal."], "structure": {"cell": {"a": 4.702, "c": 3.135}, "sites": [["Zn", "2a", 0, 0, 0], ["F", "4f", 0.3033, 0.3033, 0]], "relaxed_in": "HSE06+D3", "starting_structure": "a measured one from the Crystallography Open Database"}, "values": {"electronic_permittivity": 2.3, "static_permittivity": 7.5, "refractive_index": 1.517, "birefringence": 0.031, "lowest_optical_vibration_at_Γ_in_cm⁻¹": 63, "highest_vibration_at_Γ_without_the_longitudinal_shift_in_cm⁻¹": 527, "highest_vibration_at_Γ_with_the_longitudinal_shift_in_cm⁻¹": 527}, "notes_on_the_results": {"notes": ["Electronic permittivity ε∞, with the ions held: 2.27 in the plane of a and b and 2.36 along c, with a mean of 2.30. Well below the gap and above the vibrations, the mean gives a refractive index of 1.517, and the birefringence is 0.031, with the higher index for a field along c.", "Born charges in e, as means over directions: Zn +2.30, F −1.15 (principal values −1.52, −1.21 and −0.72).", "Static permittivity, with the ions free and the cell held: 8.07 in the plane of a and b and 6.39 along c, with a mean of 7.51. Of the 5.21 that the ions add to the mean, 2.94 comes from the vibration at 169 cm⁻¹ (kinetic energy 72% F and 28% Zn), 1.34 from that at 293 cm⁻¹ (63% F and 37% Zn) and 0.83 from that at 387 cm⁻¹ (89% F and 11% Zn). The polar vibrations' mean frequency, weighted by what each adds and taken over inverse squares, is 204 cm⁻¹.", "Optical vibrations at Γ, without the longitudinal shift, in cm⁻¹: 63, 120, 169* (×2), 248 (×2), 248* (×2), 258, 293*, 346, 359, 387* (×2), 527. Those marked * are infrared-active. The lowest one's kinetic energy is 100% F, and the highest one's 100% F. With the field that a long polar wave brings, the polar vibrations reach 510 cm⁻¹ at most, so the highest frequency is still the 527 of one that isn't polar."]}, "run_times": {"this_calculation": ["Our DFT code, HSE06+D3 DFPT Γ-point phonons with their ground state (6 atoms, 128 k-points): 65 s on 16 vCPUs (Intel Xeon).", "Our DFT code, HSE06 single point (6 atoms, 45 k-points): 14 s on 16 vCPUs (Intel Xeon).", "Our DFT code, HSE06 DFPT permittivity and Born charges with their ground state (6 atoms, 45 k-points, 96-point k-mesh for the field's response in a reduced basis, 36-point k-mesh for the exact exchange in that response): 93 s on 16 vCPUs (Intel Xeon).", "Together these used 46 vCPU-minutes."]}}